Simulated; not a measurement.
{"formula": "Tl3USb3S8", "space_group": "R-3m", "property": "band gap", "method": {"name": "HSE06, without phonons or spin–orbit coupling", "program": "dft", "known_error": "We have no test on such magnets, and in our tests on four magnetic dioxides of actinides HSE06 missed the measured gap by 0.3 eV on average."}, "notes": ["Whether the gap is direct is judged in the zone of the magnetic cell, which is twice as large as the crystal's primitive cell and folds its bands.", "Spin–orbit coupling, which is left out, may narrow or close this gap.", "In our tests on 202 insulators with thallium, it took 0.15 eV off the gap in the median, and up to 1.0.", "HSE06 with spin–orbit coupling isn't set up here for magnets.", "The remaining notes are on the crystal's structure and ground state.", "A partly filled 5f shell has several states in r²SCAN, and a calculation can end in one that is up to 0.1 eV per atom above the lowest, with another gap and another ranking of the magnetic orders.", "The ground state's moments on uranium are the spins alone, without the orbital moments that spin–orbit coupling brings. The real moments on uranium, and their order, may be quite different, or they may vanish.", "r²SCAN puts the filled 5f levels of uranium too high and the empty ones too low, so the real gap may be much wider than r²SCAN's.", "The ground state's band edges weren't searched for again with spin–orbit coupling, so its gap with that may be too wide. The ground state's two gaps alone don't show whether spin–orbit coupling has inverted the bands.", "r²SCAN+rVV10 can choose the wrong magnetic order, or give one to a crystal that really has none."], "caution": "The crystal's structure or ground state is in some doubt; see the notes after the results.", "structure": {"cell": {"a": 7.999, "c": 22.064}, "sites": [["Tl", "9d", 0.5, 0, 0.5], ["U", "3a", 0, 0, 0], ["Sb", "9e", 0.5, 0, 0], ["S", "6c", 0, 0, 0.2643], ["S", "18h", 0.1647, 0.8353, 0.067]], "relaxed_in": "r²SCAN+rVV10", "starting_structure": "a calculated one from the Alexandria database"}, "values": {"band_gap_eV": 0.81, "gap_type": "direct", "least_direct_gap_eV": 0.81, "band_gap_with_spin_orbit_eV": null}, "ground_state": {"method": "r²SCAN+rVV10", "program": "dft", "energy_above_hull_meV_per_atom": 52, "band_gap_eV": 0.4, "band_gap_with_spin_orbit_eV": 0.09, "magnetic_order": "antiferromagnetic"}, "notes_on_the_results": {"notes": ["The remaining notes are on the crystal's structure and ground state.", "In its magnetic order, a distortion strains the crystal by up to 0.4%, which is averaged out in the structure that is given."]}, "run_times": {"this_property": ["HSE06 single point with band energies, 2 runs (30 atoms, 15 k-points, bands at 6 k-points, spin-polarised): 27 to 54 min each on 32 vCPUs (Intel Xeon).", "PBEsol+U single point, 2 runs (30 atoms, 4 k-points, spin-polarised): 12 s to 3.4 min each on 4 vCPUs (AMD EPYC).", "PBEsol+U search for the lowest filling of the orbitals (30 atoms, 4 k-points, spin-polarised, light settings): 3.3 min on 4 vCPUs (AMD EPYC).", "Together these used 44 vCPU-hours."]}}